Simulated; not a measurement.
{"formula": "Gd3S4", "space_group": "I-43d", "property": "Mössbauer parameters", "of": {"nucleus": "155Gd"}, "method": {"name": "r²SCAN", "program": "dft", "known_error": "In our tests its isomer shifts missed 17 measured ones by 0.02 mm/s on average, of a range of 0.7."}, "notes": ["The parameters are for atoms at rest. Velocities are for the γ ray of 86.5 keV. The coupling is eQVzz, for the ground level's tabulated quadrupole moment Q of +1270 mb (Stone, IAEA, INDC(NDS)-0833, 2021).", "The isomer shift is against a source in SmPd₃, from the density at the nucleus by a straight line that is fitted to the measured shifts of 17 sites. Thirteen of those sites are in closely related silicides, and none is in an oxide. In our tests on three metals, Vzz was 0.4 to 1.6 times the measured one.", "Spin–orbit coupling is left out, which can move the gradients at and beside Gd. In our tests it moved some heavy elements' by next to nothing, and Bi's in Bi₂Se₃ by over half.", "The gradients are those of the magnetic state, whose order, uneven filling of the orbitals or slight distortion can give a site a gradient or an asymmetry that the structure's symmetry forbids.", "A range runs over a site's atoms, which the magnetic state makes differ.", "The remaining notes are on the crystal's structure and ground state.", "A real form can lie above another if it is made at high pressure or temperature. DFT can also misrank two forms, as r²SCAN puts rutile above anatase, and hcp Co above bcc.", "r²SCAN can choose the wrong magnetic order in a metal."], "caution": "The crystal's structure or ground state is in some doubt; see the notes after the results.", "values": {"sites": {"Gd": {"isomer_shift_mm_per_s": 0.7, "quadrupole_coupling_mm_per_s": {"from": 4.23, "to": 4.62}, "Vzz_1e21_V_per_m2": {"from": 9.6, "to": 10.5}, "asymmetry": {"from": 0.04, "to": 0.09}, "Vzz_axis": "along ⟨100⟩"}}}, "structure": {"cell": {"a": 8.402}, "sites": [["Gd", "12a", 0.375, 0, 0.25], ["S", "16c", 0.0717, 0.0717, 0.0717]], "relaxed_in": "r²SCAN", "starting_structure": "a calculated one from the Materials Project"}, "ground_state": {"method": "r²SCAN", "program": "dft", "energy_above_hull_meV_per_atom": 55, "magnetic_order": "antiferromagnetic", "kind_of_order_is_decided_in_this_method": false}, "notes_on_the_results": {"notes": ["No hyperfine field is given, since in our tests at Eu and Gd its contact part was 3 to 8 times the whole measured field.", "The remaining notes are on the crystal's structure and ground state.", "Another structure of this formula, one built by analogy with a form of Lu₃S₄, in space group I4/mmm, lies 13 meV per atom below the crystal.", "The magnetic order is undecided, since the lowest states are too close to rank with confidence."]}, "run_times": {"this_property": ["r²SCAN single point with electric field gradients, 2 runs (28 atoms, spin-polarised): 3.5 min (96 k-points) and 7.3 min (180 k-points) on 16 vCPUs (AMD EPYC)."]}}